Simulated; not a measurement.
{"formula": "CuInHfS4", "space_group": "Imma", "property": "point defect", "of": {"defect": "Sn on In's site"}, "method": {"name": "HSE06 supercell at one k-point, with the atoms held where r²SCAN left them after a search in PBEsol, and corrected for its size", "program": "VASP 6.6.1, with our DFT code for the band gap and the permittivities, and pydefect 0.10.1 for the correction"}, "notes": ["VASP then ran HSE06 on three of the defect's structures and on the perfect cell, with the atoms held. Those are the states that were stable in r²SCAN or might become so, and the hybrid hasn't tested any other charge. The valence-band top is the perfect cell's highest level, moved by r²SCAN's step from its k-point to the true top, and the gap of 1.3 eV is HSE06's by our DFT code. These values leave out spin–orbit coupling, which hardly changes the ground state's gap.", "Only the nearest neighbours are listed, so longer bonds may be left out.", "The remaining notes are on the crystal's structure and ground state.", "r²SCAN puts Cu's and Ag's filled d levels too high, so such a compound's gap is typically 0.6 to 1.1 eV too narrow, and can close."], "caution": "Some of these results are doubtful; see the notes after them.", "structure": {"cell": {"a": 7.321, "b": 7.398, "c": 10.643}, "sites": [["Cu", "4e", 0, 0.25, 0.6203], ["In", "4a", 0, 0, 0], ["Hf", "4c", 0.25, 0.25, 0.25], ["S", "8h", 0, 0.0093, 0.2546], ["S", "8i", 0.2469, 0.25, 0.0085]], "relaxed_in": "r²SCAN", "starting_structure": "a calculated one from the Alexandria database"}, "values": {"host_band_gap_eV": 1.3, "stable_charges": [1, -1], "further_charges_may_be_stable": true, "transition_levels": [{"charges": "+1/-1", "above_valence_band_eV": 1.25, "below_conduction_band_eV": 0.04}]}, "ground_state": {"method": "r²SCAN", "program": "our DFT code", "energy_above_hull_meV_per_atom": 26, "magnetic_order": "none"}, "notes_on_the_results": {"notes": ["Charges from +1 to −1 were calculated, in a supercell of 56 atoms whose images lie 10.4 Å apart. There, at one mean-value k-point, away from Γ, VASP relaxed ten defect structures with PBEsol, and then, with r²SCAN, the best at each charge that the defect held. A relaxation stops, often at its first step in the second functional, once it is predicted to gain under 4 meV more in the first or 8 meV in the second, and that gain is counted. One that runs out of steps may have up to 50 meV left. The size correction (after Kumagai and Oba) uses a static permittivity of 16 to 31 by axis, from our DFT code's perturbation theory with r²SCAN. That functional gives this crystal a direct gap of only 0.54 eV, so the permittivity is a rough one, from a coarse k-mesh that avoids the points of high symmetry.", "As the Fermi level rises through the gap, the defect's charge goes from +1 to −1. (+1/−1) lies 1.25 eV above the valence-band top and 0.04 eV below the conduction-band bottom. It takes more than one electron at once, but there the charge 0 lies 0.03 eV higher by a hydrogen-like estimate, so near that a negative U isn't shown.", "Counting from the valence-band top, the study from r²SCAN's energies, in the same gap, has (+1/0) at 1.28 eV; (0/−1) at 1.28 eV.", "At a charge of +1, it has 6 S at 2.55 to 2.63 Å, where In had 6 S at 2.59 to 2.71 Å. At a charge of −1, it has 6 S at 2.72 to 2.76 Å, where In had 6 S at 2.59 to 2.71 Å.", "A charge of 0 came out stable in r²SCAN, and here its energy is only an estimate, so the level that skips it may be false.", "The level (+1/−1) lies so near the conduction-band bottom that the charge −1 may not be stable."], "on_the_method": {"known_error": "Twenty donors' levels were 0.13 eV from measured ones on average, but the eight deeper than 0.1 eV were 0.3 off and the worst 1.2."}}, "run_times": {"this_property": ["Our DFT code, r²SCAN single point (14 atoms, 45 k-points): 16 s on 4 vCPUs (Intel Xeon).", "Our DFT code, HSE06 single point (14 atoms, 4×4×4 k-mesh): 1.7 min on 16 vCPUs (Intel Xeon).", "Our DFT code, r²SCAN single point with band energies (14 atoms, 4×4×4 k-mesh, bands at 4 k-points): 14 s on 4 vCPUs (Intel Xeon).", "Our DFT code, r²SCAN DFPT permittivity and Born charges with their ground state (14 atoms, 3×3×3 k-mesh): 4.8 min on 16 vCPUs (Intel Xeon).", "Our DFT code, r²SCAN DFPT Γ-point phonons with their ground state (14 atoms, 3×3×3 k-mesh): 13 min on 16 vCPUs (Intel Xeon).", "pydefect, finite-size charge corrections, 12 runs: 1 to 2 s each on 4 vCPUs, summing to 23 s.", "Its runs, timed or not, include those on the perfect crystal, and the semilocal search for the defect's structures."]}}